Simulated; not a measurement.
{"formula": "Ba2CoInO5", "space_group": "P2_1", "property": "spontaneous polarisation and its reversal", "method": {"name": "r²SCAN+U (U = 2.3 eV on Co), with a search for a non-polar structure from which the Berry phase could be followed, at 0 K", "program": "The DFT code, with our own scripts for that search", "known_error": "The error of these figures isn't known, since our tests against measurement counted no such run."}, "notes": ["References were sought only in the cell of the crystal's magnetic order. An antipolar order that needs a larger cell wasn't tried, and could lie far lower, even below the crystal.", "The remaining notes are on the crystal's structure and ground state.", "In our tests on oxides, the gap in r²SCAN with a U missed measured ones by 0.5 eV on average, and was about as often too wide as too narrow.", "r²SCAN+U can choose the wrong magnetic order, or give one to a crystal that really has none.", "With a U, an order of the d orbitals can distort a crystal far more than it really does."], "caution": "Some of these results are doubtful; see the notes after them.", "values": {"spontaneous_polarisation_μC_per_cm2": null, "switching_barrier_upper_bound_meV_per_atom": null, "polar_well_depth_upper_bound_meV_per_atom": null, "ideal_switching_field_upper_bound_MV_per_cm": null, "reference_energy_above_the_crystal_meV_per_atom": null, "reference_structure": {"space_group": "Cmcm", "cell": {"a": 3.482, "b": 16.262, "c": 10.301}, "sites": [["Ba", "8f", 0, 0.3914, 0.0584], ["Co", "4c", 0, 0.0791, 0.25], ["In", "4c", 0, 0.7213, 0.25], ["O", "4a", 0, 0, 0], ["O", "4c", 0, 0.5515, 0.25], ["O", "4c", 0, 0.8446, 0.25], ["O", "8f", 0, 0.1782, 0.1259]]}}, "structure": {"cell": {"a": 3.455, "b": 10.867, "c": 7.762, "beta": 102.8}, "sites": [["Ba", "2a", 0.1114, 0, 0.2306], ["Ba", "2a", 0.1374, 0.3656, 0.2706], ["Co", "2a", 0.4319, 0.2361, 0.896], ["In", "2a", 0.2123, 0.6589, 0.4162], ["O", "2a", 0.0563, 0.6568, 0.111], ["O", "2a", 0.2873, 0.0305, 0.583], ["O", "2a", 0.3266, 0.2898, 0.6458], ["O", "2a", 0.3484, 0.6785, 0.6932], ["O", "2a", 0.4927, 0.8819, 0.0026]], "relaxed_in": "r²SCAN+U (U = 2.3 eV on Co)", "starting_structure": "a calculated one from the Alexandria database"}, "ground_state": {"method": "r²SCAN+U", "program": "dft", "energy_above_hull_meV_per_atom": 95, "magnetic_order": "antiferromagnetic"}, "notes_on_the_results": {"notes": ["Those differ slightly, which adds to the error of any difference between the runs, and can by itself fail a check.", "No polarisation or barrier is given. The reference is a non-polar structure halfway to the reversed crystal, but its moments aren't the crystal's. Each atom is taken straight to a nearby place of its kind in the reversed copy, so routes on which a group turns far, and most on which layers slide, aren't tried.", "Relaxed with its symmetry held, the reference came out 141 meV per atom above the crystal. It is given with its own axes, origin and order of sites.", "With a U this crystal's electrons have several states, which weren't searched again in the reference. That could therefore lie lower, so its energy, the well's depth and the field aren't given as values. Where a reference slides back into the crystal, it is relaxed again from a symmetric filling of the orbitals, which can leave it tens of meV per atom too high.", "The remaining notes are on the crystal's structure and ground state.", "The crystal's relaxation began in space group Cmc2_1 with 18 atoms in the primitive cell, and didn't keep that symmetry.", "The crystal lies 95 meV per atom above another structure of this formula, one from our own calculations in space group Imma."]}, "run_times": {"this_property": ["r²SCAN+U relaxation (36 atoms, 20 k-points, spin-polarised, 18 steps): 2.6 min on 16 vCPUs (Intel Xeon).", "r²SCAN+U single point (36 atoms, 72 k-points, spin-polarised): 97 s on 16 vCPUs (Intel Xeon).", "r²SCAN+U relaxation, with its SCF unconverged (36 atoms, 20 k-points, spin-polarised): 2.5 min on 16 vCPUs (Intel Xeon).", "r²SCAN+U relaxation, 2 runs (36 atoms, spin-polarised): 44 s (36 k-points, 2 steps) and 18 min (20 k-points, 18 steps) on 16 vCPUs (AMD EPYC).", "r²SCAN+U single point (36 atoms, 72 k-points, spin-polarised): 89 s on 16 vCPUs (Intel Xeon).", "r²SCAN+U single point with band energies, 2 runs (36 atoms, 72 k-points, spin-polarised): 61 s (bands at 25 k-points) and 2.7 min (bands at 96 k-points) on 16 vCPUs (Intel Xeon).", "Together these used 8.1 vCPU-hours."]}}